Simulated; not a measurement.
{"formula": "Co2PuBr8", "space_group": "C2/m", "property": "magnetic ground state among collinear orders", "method": {"name": "r²SCAN+U+rVV10 (U = 2.3 eV on Co)", "program": "dft", "known_error": "On oxides and halides with a U in our tests, it told rightly whether a magnet has a net moment or is an antiferromagnet in 158 of 184, missed measured ordered moments by 0.3 μB on average, and gave an order to 10 of 11 that really have none."}, "notes": ["The moments are spins alone, and a site's is that within a sphere whose radius is about 0.4 of its atom's shortest bond.", "A label such as Br1 counts that element's sites, in the structure's order.", "The values with spin–orbit coupling rest on a further run, with no atom moved and the spins started along c. All the others leave it out. A small change in an actinide's spin doesn't show that the coupling matters little.", "A partly filled 5f shell has several states in r²SCAN, and a calculation can end in one that is up to 0.1 eV per atom above the lowest, with another gap and another ranking of the magnetic orders.", "The moments on plutonium are the spins alone, without the orbital moment, which opposes the spin and is usually as large or larger. The real moments on plutonium, and their order, may be quite different, or they may vanish. With five 5f electrons plutonium's real moment is about 1 μB at most, and with six it is zero, so a larger spin here doesn't mean a larger real moment.", "r²SCAN puts the filled 5f levels of plutonium too high and the empty ones too low, so the real gap may be much wider than r²SCAN's, as it was by 1.5 to 2 eV in our tests of three dioxides."], "caution": "Some of these results are doubtful; see the notes after them.", "structure": {"cell": {"a": 13.652, "b": 7.788, "c": 6.445, "beta": 92.04}, "sites": [["Co", "4i", 0.1753, 0, 0.621], ["Pu", "2a", 0, 0, 0], ["Br", "4i", 0.1734, 0, 0.2411], ["Br", "4i", 0.339, 0, 0.7247], ["Br", "8j", 0.0826, 0.2465, 0.7505]], "relaxed_in": "r²SCAN+U+rVV10 (U = 2.3 eV on Co)", "starting_structure": "a calculated one from the Alexandria database"}, "values": {"magnetic_order": "antiferromagnetic", "kind_of_order_is_decided_in_this_method": true, "net_moment_μB_per_formula_unit": 0.0, "site_moments_μB": {"Co": [2.56, -2.56], "Pu": [4.09, -4.09], "Br1": [0.07, -0.07], "Br2": [0.07, -0.07], "Br3": [0.07, -0.07]}, "with_spin_orbit": {"sizes_of_spin_moments_μB": {"Co": 2.55, "Pu": 3.86}}, "without_it_on_the_same_k_points": {"sizes_of_spin_moments_μB": {"Co": 2.56, "Pu": 4.09}}, "list_of_orders": [{"order": "the ground state's order (spins opposed in all of the Co–Pu pairs at 3.48 Å, all of the Co–Co pairs at 4.69 Å and none at 4.98 Å)", "energy_meV_per_magnetic_atom": -1.1}, {"order": "spins opposed in all of the Co–Pu pairs at 3.48 Å, half of the Co–Co pairs at 4.69 Å and none at 4.98 Å", "energy_meV_per_magnetic_atom": -0.8}, {"order": "Co opposed to Pu (spins opposed in all of the Co–Pu pairs at 3.48 Å, none of the Co–Co pairs at 4.69 Å and none at 4.98 Å)", "energy_meV_per_magnetic_atom": 0}]}, "ground_state": {"method": "r²SCAN+U+rVV10", "program": "dft", "energy_above_hull_meV_per_atom": 103}, "notes_on_the_results": {"notes": ["By their coarse meshes of k-points, the list's energies can be several meV off.", "The crystal's relaxation moved far from the starting structure.", "Spins are opposed in all of the Co–Pu pairs at 3.48 Å and in all at 4.59 Å. The spins form alternating (1 0 −1) layers, 3.0 Å apart.", "This is the lowest state found from 21 collinear starts. The list's distances and energies, per Co or Pu atom, are from rougher runs with fewer k-points, on the structure relaxed from parallel spins. With the full k-points, and relaxed only where that promised a gain, this state lies 1.1 meV per Co or Pu atom below the state that parallel spins led to. Relaxing this order promised next to no gain, so its structure is the one to which the parallel start relaxed. Some spins of a parallel start turned over by themselves, so there is no relaxed parallel state to compare with. The list leaves out further states, from +4.8 up.", "The electrons with a U may settle in several states, and this is the lowest that a search found in this cell."]}}